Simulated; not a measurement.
{"formula": "Ba2WO5", "space_group": "Pnma", "property": "point defect", "of": {"defect": "O vacancy", "site": ["O", "4a", 0, 0, 0]}, "method": {"name": "DD-RSH-CAM supercell at one k-point, with the atoms relaxed from where r²SCAN left them after a search in PBEsol, and corrected for its size, with r²SCAN's changes of energy in a larger supercell of 320 atoms", "program": "VASP 6.6.1, with our DFT code for the band gap and the permittivities, and pydefect 0.10.1 for the correction", "known_error": "Seven anion vacancies' levels were 0.2 eV from measured ones on average; those tests had no larger supercell and no relaxation in the hybrid."}, "notes": ["VASP then relaxed the perfect cell and three of the defect's structures in DD-RSH-CAM, on the same lattice. The perfect cell's atoms moved by up to 0.05 Å, which gained 0.65 eV, and the defect's structures were given the same moves beforehand. The valence-band top is the perfect cell's highest level, moved by r²SCAN's step from its k-point to the true top. The gap of 5.65 eV is DD-RSH-CAM's by our DFT code on r²SCAN's structure, plus the 0.15 eV by which relaxing widened it at the cell's k-point. These values leave out spin–orbit coupling, which narrows the ground state's gap by 0.02 eV. DD-RSH-CAM's share of exact exchange falls from 100% at short range to 24% at long range, which is the inverse of the crystal's electronic permittivity, and is half way between at 0.3 Å. Where a band edge is made of d levels whose shell isn't full, DD-RSH-CAM's gap can be far too wide: by 1 to 3 eV in the monoxides from MnO to NiO (Liu et al., 2020, J. Phys.: Condens. Matter 32, 015502). In our tests it is 0.7 eV too wide in TiO₂, whose shell is empty, and in LiCoO₂, whose cobalt has no moment, it is 6.5 eV where HSE06 gives 4.2.", "An element's sites are numbered in the order in which the structure lists them.", "The remaining notes are on the crystal's structure and ground state.", "In a wide-gap oxide of Ti, V, Nb, Ta, Mo or W, the gap in r²SCAN is typically 0 to 15% below the measured edge of absorption, by our tests."], "caution": "Some of these results are doubtful; see the notes after them.", "values": {"host_band_gap_eV": 5.65, "stable_charges": [2, 1, 0], "further_charges_may_be_stable": true, "transition_levels": [{"charges": "+2/+1", "above_valence_band_eV": 4.57, "below_conduction_band_eV": 1.08}, {"charges": "+1/0", "above_valence_band_eV": 4.93, "below_conduction_band_eV": 0.72}], "capture_of_a_carrier": {"charge_before": 1, "captures": "hole", "zero_phonon_line_eV": 4.57, "relaxation_energy_eV": 1.41, "mean_phonon_energy_meV": 67, "huang_rhys_factor": 21.0, "classical_barrier_to_nonradiative_capture_eV": 1.77, "emission_peak_if_radiative_eV": 3.16, "emission_width_at_300_K_eV": 0.78}}, "structure": {"cell": {"a": 7.422, "b": 5.736, "c": 11.533}, "sites": [["Ba", "4c", 0.0218, 0.25, 0.2144], ["Ba", "4c", 0.3229, 0.25, 0.9157], ["W", "4c", 0.322, 0.25, 0.5657], ["O", "4a", 0, 0, 0], ["O", "4c", 0.225, 0.25, 0.4092], ["O", "4c", 0.4734, 0.25, 0.6947], ["O", "8d", 0.1768, 0.0104, 0.6143]], "relaxed_in": "r²SCAN", "starting_structure": "a calculated one from the Materials Project"}, "ground_state": {"method": "r²SCAN", "program": "our DFT code", "energy_above_hull_meV_per_atom": 0, "magnetic_order": "none"}, "notes_on_the_results": {"notes": ["Charges from +2 to 0 were calculated, in a supercell of 128 atoms whose images lie 13.7 Å apart. There, at one mean-value k-point, away from Γ, VASP relaxed 16 defect structures with PBEsol, and then, with r²SCAN, the best at each charge that the defect held. A relaxation stops, often at its first step in the second functional, once it is predicted to gain under 4 meV more in the first or 8 meV in the second, and that gain is counted. One that runs out of steps may have up to 50 meV left. The size correction (after Kumagai and Oba) uses a static permittivity of 16 to over 200 by axis. Each of three sites of O had its own search through the charges. The numbers here are for the site O1, on which the defect costs least in r²SCAN, to within 0.1 eV, in mid-gap. Of the four sites that O has, only three were calculated.", "With r²SCAN, VASP also relaxed the states that are stable or nearly so in a larger supercell, of 320 atoms whose images lie 17.9 Å apart, and corrected them likewise. That changed their energies by −0.02 eV at +2, +0.01 eV at +1 and −0.01 eV at 0. DD-RSH-CAM wasn't run in that cell, and its energies at those charges are given the same changes.", "As the Fermi level rises through the gap, the defect's charge goes from +2 to +1, then 0. (+2/+1) lies 4.57 eV above the valence-band top and 1.08 eV below the conduction-band bottom. (+1/0) lies 4.93 eV above the valence-band top and 0.72 eV below the conduction-band bottom. No negative state was found to be stable in the gap.", "Counting from the valence-band top, the study from r²SCAN's energies, in HSE06's gap of 4.3 eV, has (+2/+1) at 3.45 eV; (+1/0) unsettled at 4.09 eV. That puts (+2/+1) 0.80 eV below HSE06's conduction-band bottom. That study's energy at a charge of +1 isn't plain r²SCAN's, whose self-interaction tends to spread a carrier. The trapped electron's energy is taken from its orbital, as calculated in the same structure without that carrier.", "At a charge of +2, its 2 nearest W (at first 2.09 Å away) move about 0.15 Å outwards. At a charge of +1, with one unpaired electron and 79% of the atoms' spin on one W, its 2 nearest W (at first 2.09 Å away) move about 0.1 Å outwards. At a charge of 0, its 2 nearest W (at first 2.09 Å away) move about 0.05 Å outwards.", "The defect's own relaxation in DD-RSH-CAM gained 0.05 eV at +2, 0.03 eV at +1 and 0.06 eV at 0. With self-interaction taken out, the study in r²SCAN traps an electron 0.80 eV from the conduction-band bottom, at a charge of +1. Methods can differ by half an eV or more on such a carrier, even on one structure.", "At a charge of +1 the defect can capture a hole from the valence-band top, which frees 4.57 eV. The atoms then move, by 3.3 amu^½ Å in mass-weighted distance, and give 1.41 eV to phonons, so the emission peaks at 3.16 eV. Of that relaxation, 0.37 eV is the correction for the cell's size, mostly for the ions' polarisation beyond it. The motion and its forces are only those within the cell. By the forces that set off that motion, the phonons' mean energy is 67 meV, and so the Huang–Rhys factor is 21. That makes the band 0.72 eV wide at half its height in the cold, and 0.78 eV at 300 K. The two states' parabolas cross 1.8 eV up, which is the classical barrier to capture without light. Any error in DD-RSH-CAM's gap passes into these energies. Stiff modes rule the phonons' mean energy, so the Huang–Rhys factor is a lower bound. This hybrid's light wasn't checked against measurement.", "No run was made at a negative charge, since the search stops where PBEsol shows no level of the defect's own for more electrons, so such a state isn't ruled out.", "The levels on the other sites are only for information, and are from r²SCAN's energies in the first supercell, counted from HSE06's valence-band top. On O3 it costs 0.15 eV more in mid-gap, and has (+2/+1) at 3.63 eV; (+1/0) at 3.84 eV. On O2 it costs 0.57 eV more in mid-gap, and has (+2/+1) at 3.33 eV; (+1/0) unsettled at 3.94 eV."]}, "run_times": {"this_property": ["Our DFT code, r²SCAN DFPT permittivity and Born charges with their ground state (32 atoms, 16 k-points, further k-points of its own for the field's response): 25 s on 16 vCPUs (AMD EPYC).", "Our DFT code, RPA@r²SCAN dielectric matrix at one q-point with its ground state (32 atoms, 2 k-points, 2,048 empty bands, 150 eV screening cutoff): 2.1 min on 16 vCPUs (Intel Xeon).", "Our DFT code, DD-RSH-CAM single point (32 atoms, 18 k-points): 3.4 min on 16 vCPUs (Intel Xeon).", "Our DFT code, DD-RSH-CAM's screened stand-in single point with band energies (32 atoms, 18 k-points, bands at 8 k-points): 13 min on 16 vCPUs (Intel Xeon).", "Our DFT code, r²SCAN single point (32 atoms, 16 k-points): 15 s on 4 vCPUs (AMD EPYC).", "Our DFT code, HSE06 single point with band energies (32 atoms, 18 k-points, bands at 8 k-points): 6.7 min on 16 vCPUs (AMD EPYC).", "Our DFT code, r²SCAN single point with band energies (32 atoms, 54 k-points, bands at 4 k-points): 63 s on 4 vCPUs (Intel Xeon Platinum 8124M).", "Our DFT code, r²SCAN DFPT Γ-point phonons, permittivity and Born charges with their ground state (32 atoms, 16 k-points, further k-points of its own for the field's response): 1.7 min on 16 vCPUs (AMD EPYC).", "Our DFT code, r²SCAN DFPT Γ-point phonons with their ground state (32 atoms, 80 k-points): 5.0 min on 16 vCPUs (AMD EPYC).", "pydefect, finite-size charge corrections, 31 runs: 2 to 13 s each on 4 vCPUs, summing to 1.8 min.", "Its runs, timed or not, include those on the perfect crystal, and the semilocal search for the defect's structures."]}}